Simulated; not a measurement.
{"formula": "SrCa5O6", "space_group": "C2/m", "property": "relaxed structure and formation energy", "method": {"name": "r²SCAN", "program": "dft", "known_error": "On oxides and halides in our tests, it missed measured formation enthalpies by 0.07 eV per atom and volumes by 1% on average. Its competing phases and elements may have used any of our builds. Put on one zero, their energies agreed within 0.13 meV per atom in nine of ten, but about one magnetic run in fifty ended in another state."}, "notes": ["A learned potential took the relaxation's first steps, and DFT finished it. No distortion of lower symmetry was looked for, except any that an order of spins or orbitals brings, so the crystal may be unstable against one.", "The hull is built from a list of measured and predicted phases of these elements, in the same method. Most of those were relaxed by a learned potential and then loosely by DFT, which in a few left the potential's cell as it was.", "A label such as Ca1 counts that element's sites, in the structure's order.", "The formation energy is relative to fcc Sr (ferromagnetic in r²SCAN, unlike the real metal; the moments lower that metal by about 8 meV per Sr atom), fcc Ca and O₂ molecules.", "Our list of phases has no other structure of this formula, so none was compared.", "The gap in r²SCAN is typically 20 to 30% too narrow, by our tests."], "values": {"formation_energy_eV_per_atom": -3.159, "energy_above_hull_meV_per_atom": 19, "cohesive_energy_eV_per_atom": 5.6, "band_gap_eV": 4.1, "gap_is_direct": false, "least_direct_gap_eV": 4.35, "density_g_per_cm3": 3.7, "volume_Å3_per_atom": 14.35, "magnetic_order": "none", "dimensions_of_bonding": 3, "is_polar": false, "nearest_neighbours_Å": {"Ca–O": 2.35, "Sr–O": 2.49}, "neighbours": {"Sr": "6 O (4 at 2.49 and 2 at 2.50 Å) [SrO₆ octahedron]", "Ca1": "6 O (2 at 2.36 and 4 at 2.44 Å) [CaO₆ octahedron, angles 87 to 93°]", "Ca2": "6 O (4 at 2.42 and 2 at 2.43 Å) [CaO₆ octahedron]", "Ca3": "6 O (2 at 2.35, 2 at 2.44 and 2 at 2.45 Å) [CaO₆ octahedron]", "O1": "5 Ca (1 at 2.36, 2 at 2.43 and 2 at 2.45 Å) and 1 Sr at 2.50 Å", "O2": "5 Ca (1 at 2.35, 2 at 2.42 and 2 at 2.44 Å) and 1 Sr at 2.49 Å"}, "shortest_distances_of_other_pairs_Å": {"Ca–Ca": 3.42, "Sr–Ca": 3.44}, "lowest_mixture_of_other_formulas": [{"formula": "CaO", "space_group": "Fm-3m", "share_of_atoms": 0.833, "formation_energy_eV_per_atom": -3.219, "structure_is_from": "the Materials Project"}, {"formula": "SrO", "space_group": "Fm-3m", "share_of_atoms": 0.167, "formation_energy_eV_per_atom": -2.976, "structure_is_from": "the Materials Project"}], "energy_above_that_mixture_meV_per_atom": 19}, "structure": {"cell": {"a": 5.954, "b": 10.314, "c": 5.949, "beta": 109.48}, "sites": [["Sr", "2a", 0, 0, 0], ["Ca", "2d", 0, 0.5, 0.5], ["Ca", "4g", 0, 0.3334, 0], ["Ca", "4h", 0, 0.1683, 0.5], ["O", "4i", 0.2582, 0, 0.7435], ["O", "8j", 0.2433, 0.3281, 0.7462]], "relaxed_in": "r²SCAN", "before_relaxation": {"source": "a calculated one from the Alexandria database", "space_group": "C2/m", "cell": {"a": 6.009, "b": 10.407, "c": 6.003, "beta": 109.48}, "sites": [["Sr", "2a", 0, 0, 0], ["Ca", "2d", 0, 0.5, 0.5], ["Ca", "4g", 0, 0.3335, 0], ["Ca", "4h", 0, 0.1685, 0.5], ["O", "4i", 0.2581, 0, 0.7437], ["O", "8j", 0.2434, 0.3282, 0.7463]]}}, "notes_on_the_results": {"notes": ["Through its 6 O, Sr shares edges with 12 Ca, and corners with 6 Ca. Through their 6 O, Ca1 and Ca3 each share edges with 2 Sr and 10 Ca, and corners with 2 Sr and 4 Ca (Ca–O–Ca 177°). Through its 6 O, Ca2 shares edges with 3 Sr and 9 Ca, and corners with 6 Ca (Ca–O–Ca 177°).", "The relaxed crystal is itself among the listed phases, one from Alexandria.", "No moments survive from a start with parallel spins.", "The band gap is indirect, from Γ to the zone-boundary point k = (0, 1, 0). The least direct gap lies at the zone-boundary point k = (0.5, 0.5, −0.5). Here k is in the reciprocal axes of the conventional cell."]}, "run_times": {"relaxation_and_ground_state": ["The learned potential PET-MAD, first guess at the structure, which DFT may not use (12 atoms): 12 s on 4 vCPUs (Intel Xeon).", "r²SCAN single point, 2 runs (12 atoms): 14 s (240 k-points) and 30 s (60 k-points, spin-polarised) on 4 vCPUs (AMD EPYC).", "r²SCAN relaxation (12 atoms, 60 k-points, 5 steps): 17 s on 4 vCPUs (Intel Xeon Platinum 8259CL).", "r²SCAN single point with band energies, 2 runs (12 atoms, 60 k-points): 6 s (bands at 17 k-points) and 13 s (bands at 94 k-points) on 4 vCPUs (AMD EPYC).", "Together these used 6.1 vCPU-minutes."]}}